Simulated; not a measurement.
{"formula": "Zr4Ni3As8", "space_group": "P-4m2", "property": "electric field gradients and quadrupole couplings", "method": {"name": "r²SCAN", "program": "our DFT code", "known_error": "In our tests on 74 crystals, 83 quadrupole couplings of various elements lay typically 10% from the measured ones, and within 25% four times in five, though small ones can be far off."}, "notes": ["The gradients are for atoms at rest. Vzz is the tensor's principal value of largest size. A coupling is the size of eQVzz/h, for the isotope's tabulated quadrupole moment Q (Stone, IAEA, INDC(NDS)-0833, 2021). A site's number counts its element's sites in the structure's order."], "caution": "Some of these results are doubtful; see the notes after them.", "values": {"sites": {"Zr1": {"Vzz_1e21_V_per_m2": -2.37, "asymmetry": 0.04, "isotope": "91Zr", "quadrupole_coupling_size_MHz": 10.1, "highest_NQR_line_MHz": 3.03}, "Zr2": {"Vzz_1e21_V_per_m2": -0.7, "asymmetry": 0.78, "isotope": "91Zr", "quadrupole_coupling_size_MHz": 2.99, "highest_NQR_line_MHz": 0.82}, "Ni1": {"Vzz_1e21_V_per_m2": 2.72, "asymmetry": 0.0, "isotope": "61Ni", "quadrupole_coupling_size_MHz": 10.7, "highest_NQR_line_MHz": 5.33}, "Ni2": {"Vzz_1e21_V_per_m2": 2.71, "asymmetry": 0.0, "isotope": "61Ni", "quadrupole_coupling_size_MHz": 10.6, "highest_NQR_line_MHz": 5.31}, "Ni3": {"Vzz_1e21_V_per_m2": 1.46, "asymmetry": 0.0, "isotope": "61Ni", "quadrupole_coupling_size_MHz": 5.71, "highest_NQR_line_MHz": 2.85}, "As1": {"Vzz_1e21_V_per_m2": -20.4, "asymmetry": 0.03, "Vzz_axis": "along c", "isotope": "75As", "quadrupole_coupling_size_MHz": 153, "highest_NQR_line_MHz": 76.5}, "As2": {"Vzz_1e21_V_per_m2": -19.9, "asymmetry": 0.06, "Vzz_axis": "along c", "isotope": "75As", "quadrupole_coupling_size_MHz": 150, "highest_NQR_line_MHz": 74.8}, "As3": {"Vzz_1e21_V_per_m2": 5.14, "asymmetry": 0.45, "Vzz_axis": "along c", "isotope": "75As", "quadrupole_coupling_size_MHz": 38.6, "highest_NQR_line_MHz": 20.0}, "As4": {"Vzz_1e21_V_per_m2": 2.1, "asymmetry": 0.09, "Vzz_axis": "along c", "isotope": "75As", "quadrupole_coupling_size_MHz": 15.8, "highest_NQR_line_MHz": 7.91}}}, "structure": {"cell": {"a": 3.814, "c": 17.586}, "sites": [["Zr", "2g", 0, 0.5, 0.1335], ["Zr", "2g", 0, 0.5, 0.6233], ["Ni", "1a", 0, 0, 0], ["Ni", "1b", 0.5, 0.5, 0], ["Ni", "1c", 0.5, 0.5, 0.5], ["As", "2e", 0, 0, 0.2551], ["As", "2f", 0.5, 0.5, 0.2551], ["As", "2g", 0, 0.5, 0.4297], ["As", "2g", 0, 0.5, 0.92]], "relaxed_in": "r²SCAN", "starting_structure": "a calculated one from the Materials Project"}, "ground_state": {"method": "r²SCAN", "program": "our DFT code", "energy_above_hull_meV_per_atom": 15, "magnetic_order": "none"}, "notes_on_the_results": {"notes": ["At As4, a coarser mesh of k-points changes the gradient by 11%.", "By Löwdin's projections, As1's p orbital along the axis of Vzz holds 1.35 electrons, and the two across it 1.04 each on average; As2's p orbital along the axis of Vzz holds 1.35 electrons, and the two across it 1.05 each on average; As3's p orbital along the axis of Vzz holds 1.25 electrons, and the two across it 1.30 each on average. These counts move charge from anions to cations, so they compare only between sites with like neighbours, and to about 0.03 electron. In our tests such counts followed large changes of a gradient, but not always those of about 10%.", "The gradient at Ni1, Ni2 and Ni3 is less sure than the known error says. In our repeats of gradients over 0.3 × 10²¹ V/m² that passed our other checks, our DFT code's and VASP's sizes differed by over a quarter at 17 of 48 sites of Ni and 12 of 44 of Ir, against 4% of all others.", "At Zr1, Zr2, Ni1, Ni2 and Ni3, a coarser mesh of k-points may change the gradient by up to a quarter, or by 0.04 × 10²¹ V/m² where it is small."]}, "run_times": {"this_property": ["Our DFT code, r²SCAN single point with electric field gradients (15 atoms, 864 k-points): 50 s on 16 vCPUs (Intel Xeon).", "Our DFT code, r²SCAN single point with electric field gradients (15 atoms, 324 k-points): 50 s on 4 vCPUs (AMD EPYC).", "Our DFT code, r²SCAN single point (15 atoms, 324 k-points): 64 s on 4 vCPUs (AMD EPYC).", "Together these used 21 vCPU-minutes."]}}